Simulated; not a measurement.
{"subject": "A step of wet etching: the Si–Si bond of Si(GeH₃)(SiH₃)(OH)–SiH₃, attacked in water by water, with 3 further water molecules", "context": "The cluster is a free molecule that stands for one site of SiGe, with no lattice to hold it. The etchant is met in rinses and every aqueous bath. Clusters and etchants are crossed systematically, so this needn't be a workable etch, and one step's rate isn't a film's etch rate.", "cluster_smiles": "O[Si:1]([SiH3])([GeH3])[SiH3:2]", "etchant_smiles": "[OH2:3]", "numbered_atoms": "1 is the centre, 2 leaves it, and 3 or an atom like it attacks. Protons on N, O, S and halogens are free to move, so the names are of the starting forms.", "total_charge": 0, "method": {"search": "A learned potential (OrbMol-v2), with a correction for the solvent that we fitted to DFT, searched at random for the complexes, intermediates and saddles, with protons passing directly or by way of the other molecules. It kept only paths on which the named etchant breaks the named bond, though a water may bind the centre too, and which leave the cluster's other bonds whole. So an attack by another of the molecules, on another bond or on a capping group may be faster. Most of that search ran on a quicker network that we taught to copy the potential, which then refined the lowest. All structures are closed shells, so no path by way of radicals, or of the solid's own electrons and holes, was searched.", "structures_and_vibrations": "B3LYP-D4 in PySCF, in a C-PCM continuum of water with SMD's radii (but at least 2 Å for metals), then converged the lowest candidates, followed each saddle downhill to both its ends by relaxations in short steps, and gave the vibrations, by differences of its forces. Its basis is def2-SVP on H to F, and def2-TZVP on heavier atoms without the main groups' f functions, with diffuse functions on N, chalcogens and halogens. Every structure, vibration and energy here is from DFT or beyond. ", "energies": "Final energies are single points by PySCF, in the def2-TZVPD basis with density fitting, in SMD's continuum of water at 25 °C, with SMD18's radii for Br and I and at least 2 Å for each metal. Elements past Kr have def2's scalar-relativistic core potentials, and there is no other relativity, no spin–orbit coupling and no counterpoise correction. The second continuum is C-PCM, with 1.2 times the van der Waals radii (1.32 Å for H, and at least 2.4 Å for metals) and no surface tensions. The values in a vacuum are on the same structures. There most ions with two or more negative charges don't bind their last electrons, which only the basis holds in. CCSD(T) is a composite estimate of its basis limit in a vacuum, with ωB97M-V's solvation energy added: Hartree–Fock in quadruple zeta, MP2's correlation extrapolated from triple and quadruple zeta (both by PySCF), and Psi4's DLPNO-CCSD(T) less its local MP2 in triple zeta, with its normal cut-offs, but for a tight one on pairs and looser ones on triples. The bases are jun-cc-pV(n+d)Z for H, B to F and Al to Cl, cc-pwCVnZ for the d block, and aug-cc-pwCVnZ less its highest diffuse shell for the heavier p block, with core potentials from Cu on. The d block's outer cores and the heavier p block's d shells are correlated, and other cores are frozen. On 14 small reactions of ours, the local approximation was 0.014 eV (0.6% of their mean size) from canonical CCSD(T) on average, and at most 0.04 eV (3%), and bound every complex a little too weakly.", "charges_and_bond_orders": "Charges, Wiberg's bond orders (both in intrinsic atomic orbitals) and frontier levels are ωB97M-V's in SMD. Atoms are numbered by their lines in that point's own structure, and angles are in degrees.", "free_energies": "A free energy adds to each method's energy the zero-point and thermal terms of a rigid rotor and harmonic oscillator, with Grimme's free-rotor entropy for soft modes, at 1 mol/L. Each state is the lowest arrangement that was found for it, with no symmetry number or entropy of conformers, so values are for one bond. Changes of conformer and of hydrogen bonds, the moves of protons away from an intermediate's centre or within the reactants' and products' complexes, and a metal's uptake of water are all taken to be fast.", "barriers_and_rates": "The barrier is the largest rise in free energy along the path, from the separate reactants, their complex, or any intermediate that is reached before that rise's top. B3LYP-D4, with estimated thermal terms, judges which minima off the path are so reached. But where such a minimum seemed deep enough to raise the barrier, and its way in lay within about 30 kJ/mol of that top, ωB97M-V at 25 °C settles it for all methods. Every method's barrier is along the path that is lowest by ωB97M-V, which needn't be its own lowest. Rates are Eyring's, with no tunnelling or recrossing. The continuum is that of pure water at 25 °C at every temperature, which is a rough stand-in for a hot or concentrated bath, and its own entropy is counted in the energy. Bringing molecules together costs a gas's entropy here, so a barrier from the separate reactants probably grows too fast with temperature, by roughly 15 kJ/mol in 100 K, and these rates give no reliable activation energy."}, "known_errors": "These calculations missed their check against measurements, in every method. On 31 measured rates of molecules in water, ωB97M-V's barriers are 13 kJ/mol (17%) off on average, which is over a hundredfold in rate. It orders 49 of 53 clearly different pairs of molecules' rates rightly, but its differences are about as far off as the measured ones are large. Against 19 etch rates of Si, Ge and their compounds, each taken as one site's barrier, it's 27 kJ/mol (30%) off, and orders only 16 of 21 clear pairs rightly, so it doesn't predict selectivities. Its 22 activation energies are 30 kJ/mol (51%) too low on average. No molecule tested an oxidation, fluoride's attack on Si, or any bond of Si or Ge but Si–O, and nothing tested HfO₂, ZrO₂, a low-k film or any III–V compound but AlN. For Si–Si and Si–H bonds, ωB97M-V's barriers are 4 kJ/mol (5%) off on average against five etch rates of silicon, in baths with no oxidant. In our own tests, three new searches in place of the one, with an earlier and less thorough way of following them up, moved 102 barriers by 4 kJ/mol (6%) on average, 13 of them by over 10, and by at most 26. Converging and vibrating the structures again in a triple-zeta basis on every atom moved 21 smaller cases' barriers by 1.2 kJ/mol (1.4%) on average, and by at most 4. The forces leave out the grid's response. Adding it, on a finer grid, moved 34 structures' free energies by 0.3 kJ/mol on average (0.4% of a typical barrier), and by at most 3.", "separate_reactants": {"about": "The zero of every level is the cluster alone at 1 mol/L, and the etchant together with its waters at 13.8 mol/L, which is pure water's 55.3 shared among such clusters, each in the continuum.", "cluster": {"centre": "Si2", "centre's_charge": 0.56, "centre's_neighbours": [{"atoms": "Si2–Si4", "group": "SiH₃, which leaves", "length_ang": 2.345, "bond_order": 0.97, "charge": 0.39}, {"atoms": "Si2–O1", "group": "OH", "length_ang": 1.681, "bond_order": 0.74, "charge": -0.9, "hydrogen_bonds_accepted": 0, "angle_from_the_leaving_atom": 106}, {"atoms": "Si2–Si3", "group": "SiH₃", "length_ang": 2.354, "bond_order": 0.95, "charge": 0.36, "angle_from_the_leaving_atom": 110}, {"atoms": "Si2–Ge5", "group": "GeH₃", "length_ang": 2.4, "bond_order": 0.94, "charge": 0.2, "angle_from_the_leaving_atom": 110}], "highest_filled_eV": -9.168, "lowest_empty_eV": 0.744}, "etchant_with_its_waters": {"molecules": "4 H₂O", "highest_filled_eV": -11.552}}, "mechanism": "direct: no adduct of the new group was found to lie on the path", "lowest_path_found": [{"point": "the reactants' complex", "molecules": "GeSi₃H₁₀O + 4 H₂O", "free_energy_at_25_C_kJ_per_mol": {"ωB97M-V": 11.9, "PBE0-D3(BJ)": 6.0, "r²SCAN-D4": 7.6, "LC-ωPBE-D3(BJ)": 10.0, "ωB97M-V in C-PCM": 14.2}, "energy_without_thermal_terms_by_ωB97M-V_kJ_per_mol": -33.7, "centre": "Si2", "centre's_charge": 0.54, "centre's_neighbours": [{"atoms": "Si2–Si5", "group": "SiH₃, which leaves", "length_ang": 2.353, "bond_order": 0.96, "charge": 0.37}, {"atoms": "Si2–O1", "group": "OH", "length_ang": 1.675, "bond_order": 0.75, "charge": -0.89, "hydrogen_bonds_accepted": 1, "angle_from_the_leaving_atom": 110}, {"atoms": "Si2–Si3", "group": "SiH₃", "length_ang": 2.347, "bond_order": 0.98, "charge": 0.39, "angle_from_the_leaving_atom": 111}, {"atoms": "Si2–Ge4", "group": "GeH₃", "length_ang": 2.403, "bond_order": 0.94, "charge": 0.18, "angle_from_the_leaving_atom": 109}]}, {"point": "saddle 1", "what": "Between the two ends of its descents, Si2–O9 forms, Si2–Si5 breaks and H25 moves from O9 to O8.", "unstable_mode_per_cm": "46i", "that_mode_mostly_changes": ["Si2–Si5"], "free_energy_at_25_C_kJ_per_mol": {"ωB97M-V": 108.0, "PBE0-D3(BJ)": 109.4, "r²SCAN-D4": 107.3, "LC-ωPBE-D3(BJ)": 122.9, "ωB97M-V in C-PCM": 120.9}, "energy_without_thermal_terms_by_ωB97M-V_kJ_per_mol": 60.5, "centre": "Si2", "centre's_charge": 1.05, "centre's_neighbours": [{"atoms": "Si2–Si5", "group": "SiH₃, which leaves", "length_ang": 3.587, "bond_order": 0.1, "charge": -0.28}, {"atoms": "Si2–O1", "group": "OH", "length_ang": 1.677, "bond_order": 0.69, "charge": -0.89, "hydrogen_bonds_accepted": 1, "angle_from_the_leaving_atom": 68}, {"atoms": "Si2–Si3", "group": "SiH₃", "length_ang": 2.352, "bond_order": 0.94, "charge": 0.34, "angle_from_the_leaving_atom": 74}, {"atoms": "Si2–Ge4", "group": "GeH₃", "length_ang": 2.396, "bond_order": 0.92, "charge": 0.17, "angle_from_the_leaving_atom": 82}, {"atoms": "Si2–O9", "group": "OH", "length_ang": 1.693, "bond_order": 0.7, "charge": -0.85, "hydrogen_bonds_accepted": 1, "angle_from_the_leaving_atom": 170}]}, {"point": "intermediate 1", "what": "an intermediate with the bond broken and a new group on the centre", "molecules": "GeSi₂H₈O₂ + SiH₃⁻ + H₃O⁺ + 2 H₂O", "free_energy_at_25_C_kJ_per_mol": {"ωB97M-V": 95.6, "PBE0-D3(BJ)": 93.4, "r²SCAN-D4": 86.4, "LC-ωPBE-D3(BJ)": 110.8, "ωB97M-V in C-PCM": 103.9}, "energy_without_thermal_terms_by_ωB97M-V_kJ_per_mol": 54.7, "centre": "Si2", "centre's_charge": 1.09, "centre's_neighbours": [{"atoms": "Si2–Si5", "group": "SiH₃, which leaves", "length_ang": 4.058, "bond_order": 0, "charge": -0.21}, {"atoms": "Si2–O1", "group": "OH", "length_ang": 1.648, "bond_order": 0.8, "charge": -0.89, "hydrogen_bonds_accepted": 1, "angle_from_the_leaving_atom": 48}, {"atoms": "Si2–Si3", "group": "SiH₃", "length_ang": 2.359, "bond_order": 0.93, "charge": 0.32, "angle_from_the_leaving_atom": 70}, {"atoms": "Si2–Ge4", "group": "GeH₃", "length_ang": 2.393, "bond_order": 0.93, "charge": 0.18, "angle_from_the_leaving_atom": 149}, {"atoms": "Si2–O6", "group": "OH", "length_ang": 1.69, "bond_order": 0.66, "charge": -0.86, "hydrogen_bonds_accepted": 1, "angle_from_the_leaving_atom": 97}], "imaginary_modes_counted_as_real_per_cm": ["15i"]}, {"point": "saddle 2", "what": "Between the two ends of its descents, H10 moves from O1 to Si5.", "unstable_mode_per_cm": "847i", "that_mode_mostly_changes": ["Si5–H10", "O1–H10"], "free_energy_at_25_C_kJ_per_mol": {"ωB97M-V": 97.8, "PBE0-D3(BJ)": 92.4, "r²SCAN-D4": 80.7, "LC-ωPBE-D3(BJ)": 110.2, "ωB97M-V in C-PCM": 104.9}, "energy_without_thermal_terms_by_ωB97M-V_kJ_per_mol": 63.5, "centre": "Si2", "centre's_charge": 1.1, "centre's_neighbours": [{"atoms": "Si2–Si5", "group": "SiH₃, which leaves", "length_ang": 4.022, "bond_order": 0, "charge": -0.06}, {"atoms": "Si2–O1", "group": "OH", "length_ang": 1.632, "bond_order": 0.85, "charge": -0.94, "hydrogen_bonds_accepted": 1, "angle_from_the_leaving_atom": 44}, {"atoms": "Si2–Si3", "group": "SiH₃", "length_ang": 2.353, "bond_order": 0.93, "charge": 0.33, "angle_from_the_leaving_atom": 148}, {"atoms": "Si2–Ge4", "group": "GeH₃", "length_ang": 2.406, "bond_order": 0.91, "charge": 0.14, "angle_from_the_leaving_atom": 73}, {"atoms": "Si2–O6", "group": "OH", "length_ang": 1.695, "bond_order": 0.65, "charge": -0.87, "hydrogen_bonds_accepted": 1, "angle_from_the_leaving_atom": 99}], "other_changing_bonds": [{"atoms": "O1–H10", "length_ang": 1.166, "bond_order": 0.46}, {"atoms": "Si5–H10", "length_ang": 1.913, "bond_order": 0.46}]}, {"point": "the products' complex", "molecules": "GeSi₂H₈O₂ + SiH₄ + 3 H₂O", "free_energy_at_25_C_kJ_per_mol": {"ωB97M-V": -76.3, "PBE0-D3(BJ)": -54.5, "r²SCAN-D4": -66.7, "LC-ωPBE-D3(BJ)": -64.5, "ωB97M-V in C-PCM": -73.7}, "energy_without_thermal_terms_by_ωB97M-V_kJ_per_mol": -116.0, "centre": "Si2", "centre's_charge": 1.11, "centre's_neighbours": [{"atoms": "Si2–Si5", "group": "SiH₄, which leaves", "length_ang": 4.178, "bond_order": 0, "charge": 0.58}, {"atoms": "Si2–O1", "group": "OH", "length_ang": 1.658, "bond_order": 0.77, "charge": -0.93, "hydrogen_bonds_accepted": 0}, {"atoms": "Si2–Si3", "group": "SiH₃", "length_ang": 2.348, "bond_order": 0.95, "charge": 0.34}, {"atoms": "Si2–Ge4", "group": "GeH₃", "length_ang": 2.412, "bond_order": 0.9, "charge": 0.12}, {"atoms": "Si2–O9", "group": "OH", "length_ang": 1.65, "bond_order": 0.77, "charge": -0.93, "hydrogen_bonds_accepted": 0}]}], "barrier": {"at_25_C_kJ_per_mol": {"ωB97M-V": 108.0, "PBE0-D3(BJ)": 109.4, "r²SCAN-D4": 107.3, "LC-ωPBE-D3(BJ)": 122.9, "ωB97M-V in C-PCM": 120.9}, "range_over_the_methods_kJ_per_mol": 15.6, "that_range_as_percent_of_ωB97M-V's_barrier": 14, "by_ωB97M-V_it_runs": "from the separate reactants to saddle 1", "its_parts_by_ωB97M-V_kJ_per_mol": {"energy_in_a_vacuum": 145.5, "the_continuum": -85.0, "zero_point_energy": 1.6, "thermal_enthalpy": -1.6, "minus_T_times_entropy": 47.6}, "the_same_rise_by_the_structures'_B3LYP-D4_kJ_per_mol": 119.0}, "rates": [{"celsius": 25, "barrier_by_ωB97M-V_kJ_per_mol": 108.0, "log10_of_the_rate_per_second_in_pure_water": {"ωB97M-V": -6.1, "PBE0-D3(BJ)": -6.4, "r²SCAN-D4": -6.0, "LC-ωPBE-D3(BJ)": -8.7, "ωB97M-V in C-PCM": -8.4}}, {"celsius": 80, "barrier_by_ωB97M-V_kJ_per_mol": 117.3, "log10_of_the_rate_per_second_in_pure_water": {"ωB97M-V": -4.5, "PBE0-D3(BJ)": -4.7, "r²SCAN-D4": -4.4, "LC-ωPBE-D3(BJ)": -6.7, "ωB97M-V in C-PCM": -6.4}}, {"celsius": 160, "barrier_by_ωB97M-V_kJ_per_mol": 131.1, "log10_of_the_rate_per_second_in_pure_water": {"ωB97M-V": -2.9, "PBE0-D3(BJ)": -3.0, "r²SCAN-D4": -2.8, "LC-ωPBE-D3(BJ)": -4.6, "ωB97M-V in C-PCM": -4.4}}], "another_path": {"mechanism": "associative: the centre takes a new group, and the bond breaks afterwards", "points": ["the reactants' complex", {"point": "saddle 3", "what": "Between the two ends of its descents, Si2–O6 forms, H24 moves from O9 to O7 and H26 moves from O6 to O9.", "unstable_mode_per_cm": "325i", "that_mode_mostly_changes": ["O9–H24", "O7–H24"], "free_energy_at_25_C_kJ_per_mol": {"ωB97M-V": 98.5, "PBE0-D3(BJ)": 89.6, "r²SCAN-D4": 83.3, "LC-ωPBE-D3(BJ)": 101.3, "ωB97M-V in C-PCM": 104.0}, "energy_without_thermal_terms_by_ωB97M-V_kJ_per_mol": 51.2, "note": "By ωB97M-V, with the thermal terms, it lies under a neighbouring minimum, and so is no barrier from that side.", "centre": "Si2", "centre's_charge": 0.82, "centre's_neighbours": [{"atoms": "Si2–Si5", "group": "SiH₃, which leaves", "length_ang": 2.542, "bond_order": 0.72, "charge": 0.11}, {"atoms": "Si2–O1", "group": "OH", "length_ang": 1.732, "bond_order": 0.63, "charge": -0.86, "hydrogen_bonds_accepted": 1, "angle_from_the_leaving_atom": 90}, {"atoms": "Si2–Si3", "group": "SiH₃", "length_ang": 2.357, "bond_order": 0.92, "charge": 0.29, "angle_from_the_leaving_atom": 87}, {"atoms": "Si2–Ge4", "group": "GeH₃", "length_ang": 2.412, "bond_order": 0.89, "charge": 0.14, "angle_from_the_leaving_atom": 89}, {"atoms": "Si2–O6", "group": "OH", "length_ang": 1.81, "bond_order": 0.47, "charge": -0.89, "hydrogen_bonds_accepted": 1, "angle_from_the_leaving_atom": 175}], "other_changing_bonds": [{"atoms": "O6–H26", "length_ang": 1.533, "bond_order": 0.19}, {"atoms": "O7–H24", "length_ang": 1.151, "bond_order": 0.48}, {"atoms": "O9–H24", "length_ang": 1.273, "bond_order": 0.36}, {"atoms": "O9–H26", "length_ang": 1.028, "bond_order": 0.65}]}, {"point": "intermediate 2", "what": "an adduct", "molecules": "GeSi₃H₁₁O₂⁻ + H₃O⁺ + 2 H₂O", "free_energy_at_25_C_kJ_per_mol": {"ωB97M-V": 99.2, "PBE0-D3(BJ)": 91.2, "r²SCAN-D4": 85.3, "LC-ωPBE-D3(BJ)": 103.4, "ωB97M-V in C-PCM": 109.1}, "energy_without_thermal_terms_by_ωB97M-V_kJ_per_mol": 48.3, "centre": "Si2", "centre's_charge": 0.83, "centre's_neighbours": [{"atoms": "Si2–Si5", "group": "SiH₃, which leaves", "length_ang": 2.545, "bond_order": 0.72, "charge": 0.1}, {"atoms": "Si2–O1", "group": "OH", "length_ang": 1.735, "bond_order": 0.63, "charge": -0.86, "hydrogen_bonds_accepted": 1, "angle_from_the_leaving_atom": 89}, {"atoms": "Si2–Si3", "group": "SiH₃", "length_ang": 2.356, "bond_order": 0.92, "charge": 0.3, "angle_from_the_leaving_atom": 89}, {"atoms": "Si2–Ge4", "group": "GeH₃", "length_ang": 2.418, "bond_order": 0.89, "charge": 0.13, "angle_from_the_leaving_atom": 87}, {"atoms": "Si2–O9", "group": "OH", "length_ang": 1.801, "bond_order": 0.48, "charge": -0.9, "hydrogen_bonds_accepted": 1, "angle_from_the_leaving_atom": 174}]}, {"point": "saddle 4", "what": "Between the two ends of its descents, Si2–Si5 breaks, H21 moves from O8 to O1 and H25 moves from O1 to Si5.", "unstable_mode_per_cm": "46i", "that_mode_mostly_changes": ["Si2–Si5", "Si5–H25"], "free_energy_at_25_C_kJ_per_mol": {"ωB97M-V": 108.3, "PBE0-D3(BJ)": 107.5, "r²SCAN-D4": 105.6, "LC-ωPBE-D3(BJ)": 122.6, "ωB97M-V in C-PCM": 119.4}, "energy_without_thermal_terms_by_ωB97M-V_kJ_per_mol": 59.9, "centre": "Si2", "centre's_charge": 1.07, "centre's_neighbours": [{"atoms": "Si2–Si5", "group": "SiH₃, which leaves", "length_ang": 3.504, "bond_order": 0.13, "charge": -0.26}, {"atoms": "Si2–O1", "group": "OH", "length_ang": 1.683, "bond_order": 0.69, "charge": -0.86, "hydrogen_bonds_accepted": 1, "angle_from_the_leaving_atom": 70}, {"atoms": "Si2–Si3", "group": "SiH₃", "length_ang": 2.35, "bond_order": 0.93, "charge": 0.34, "angle_from_the_leaving_atom": 74}, {"atoms": "Si2–Ge4", "group": "GeH₃", "length_ang": 2.403, "bond_order": 0.91, "charge": 0.15, "angle_from_the_leaving_atom": 80}, {"atoms": "Si2–O6", "group": "OH", "length_ang": 1.687, "bond_order": 0.69, "charge": -0.87, "hydrogen_bonds_accepted": 1, "angle_from_the_leaving_atom": 167}], "other_changing_bonds": [{"atoms": "Si5–H25", "length_ang": 2.425, "bond_order": 0.11}]}, "the products' complex"], "barrier_at_25_C_kJ_per_mol": {"ωB97M-V": 108.3, "PBE0-D3(BJ)": 107.5, "r²SCAN-D4": 105.6, "LC-ωPBE-D3(BJ)": 122.6, "ωB97M-V in C-PCM": 119.4}}, "net_reaction": {"about": "That bond's reaction with the neutral reagent, between separate molecules in the continuum with no explicit water, each at 1 mol/L but for water, which is pure. Against eight measured equilibria, ωB97M-V's net reactions are 28 kJ/mol (109%) too favourable for the four in which HF replaces a borate's OH, and 6 (47%) off on average for the rest.", "smiles": "O + O[Si]([SiH3])([SiH3])[GeH3] >> O[Si](O)([SiH3])[GeH3] + [SiH4]", "free_energy_at_25_C_kJ_per_mol": {"ωB97M-V": -101.6, "PBE0-D3(BJ)": -78.7, "r²SCAN-D4": -93.1, "LC-ωPBE-D3(BJ)": -86.8, "CCSD(T)": -95.2, "ωB97M-V in C-PCM": -105.8}, "energy_without_thermal_terms_by_ωB97M-V_kJ_per_mol": -84.8}, "other_saddles_or_held_points": {"about": "These are the structures' own B3LYP-D4 energies, with no thermal terms, above the reactants' complex. None is on the paths above.", "list": [{"between": ["the reactants' complex", "an adduct"], "is_a_saddle": true, "energy_kJ_per_mol": 95.8, "changing_bonds_ang": ["Si–Ge 2.54", "Si–O 1.88"]}, {"between": ["intermediate 2", "intermediate 1"], "is_a_saddle": true, "energy_kJ_per_mol": 110.1, "changing_bonds_ang": ["Si–Si 3.54"]}, {"between": ["intermediate 1", "an adduct"], "is_a_saddle": true, "energy_kJ_per_mol": 125.8, "changing_bonds_ang": ["Si–Si 3.53", "O–H 1.04", "O–H 1.49"]}]}, "starts_in_the_search": 8730, "series": ["Si(OH)–SiH₃, with SiH₃ or GeH₃ on the centre, in which what changes is the number of GeH₃ groups on the centre", "Si(SiH₃)(OH)R–SiH₃, in which what changes is the group R on the centre", "Si(GeH₃)(SiH₃)(OH)–SiH₃ with each etchant"], "structures_ang": {"the separate cluster": ["O -1.982 -0.165 -0.846", "Si -0.429 -0.033 -0.214", "Si 0.600 -2.144 -0.056", "Si 0.759 1.325 -1.713", "Ge -0.472 0.991 1.957", "H -2.630 -0.680 -0.341", "H -0.190 -3.050 0.821", "H 0.728 -2.783 -1.394", "H 1.961 -1.992 0.527", "H 0.803 0.715 -3.069", "H 0.138 2.673 -1.819", "H 2.151 1.479 -1.215", "H 0.954 1.070 2.539", "H -1.346 0.171 2.931", "H -1.046 2.422 1.889"], "the reactants' complex": ["O -1.307 0.410 0.063", "Si -0.787 -1.032 -0.614", "Si -1.335 -0.932 -2.893", "Ge 1.591 -1.290 -0.380", "Si -1.842 -2.858 0.431", "O -0.285 2.706 -1.040", "O 2.207 2.509 0.074", "O -0.779 0.667 2.642", "O 1.716 1.719 2.640", "H -1.136 0.519 1.047", "H -0.687 0.247 -3.530", "H -2.805 -0.824 -3.095", "H -0.852 -2.164 -3.570", "H 2.028 -1.099 1.088", "H 2.365 -0.268 -1.243", "H 2.021 -2.704 -0.828", "H -1.499 -2.902 1.878", "H -1.391 -4.128 -0.198", "H -3.323 -2.769 0.308", "H -0.287 2.574 -2.001", "H -0.714 1.896 -0.672", "H 1.328 2.584 -0.377", "H 2.649 1.770 -0.371", "H -0.720 -0.210 3.052", "H 0.143 1.038 2.683", "H 1.791 2.513 3.192", "H 1.909 2.027 1.716"], "saddle 1": ["O -1.410 0.706 0.385", "Si -0.145 0.657 -0.715", "Si 0.097 2.668 -1.910", "Ge 1.869 -0.180 0.277", "Si 0.302 3.239 1.733", "O 1.054 -4.000 0.144", "O -2.146 -1.702 1.449", "O -1.143 -2.876 -0.567", "O -0.614 -0.591 -1.759", "H -1.182 1.449 1.011", "H 0.278 2.384 -3.364", "H 1.296 3.409 -1.442", "H -1.103 3.532 -1.762", "H 1.612 -0.665 1.719", "H 2.425 -1.381 -0.529", "H 2.972 0.895 0.316", "H 1.823 3.324 1.753", "H 0.029 4.671 1.285", "H 0.075 3.453 3.228", "H 1.277 -4.779 -0.390", "H 1.786 -3.376 0.003", "H -3.111 -1.771 1.515", "H -1.961 -0.772 1.157", "H -1.591 -2.496 0.289", "H -0.913 -2.059 -1.115", "H -0.264 -3.331 -0.299", "H -1.312 -0.407 -2.410"], "intermediate 1": ["O -1.035 -0.298 0.764", "Si -0.133 -1.530 0.144", "Si 1.841 -1.865 1.392", "Ge -1.527 -3.469 -0.007", "Si 0.880 1.895 2.070", "O 0.291 -1.027 -1.413", "O -2.509 1.358 -0.814", "O 1.244 3.003 -1.488", "O -0.468 1.295 -2.332", "H -0.468 0.441 1.242", "H 1.537 -1.942 2.845", "H 2.839 -0.788 1.159", "H 2.460 -3.157 0.984", "H -2.846 -3.137 -0.737", "H -1.873 -4.000 1.400", "H -0.821 -4.601 -0.783", "H 1.870 2.494 1.066", "H 0.371 3.213 2.635", "H 1.901 1.576 3.151", "H 0.759 -1.635 -2.007", "H 1.447 2.833 -0.544", "H -3.298 0.938 -1.193", "H -2.129 0.698 -0.179", "H -0.109 0.392 -2.052", "H 0.921 3.918 -1.518", "H -1.344 1.396 -1.790", "H 0.200 2.001 -1.992"], "saddle 2": ["O -0.870 -0.492 0.873", "Si 0.237 -1.472 0.184", "Si -0.553 -3.688 0.168", "Ge 2.391 -1.265 1.236", "Si 0.314 2.112 2.008", "O 0.397 -0.943 -1.419", "O -1.030 1.043 -2.312", "O 0.135 3.222 -1.610", "O -2.830 0.631 -0.573", "H -0.449 0.492 1.334", "H -0.639 -4.214 1.557", "H 0.360 -4.573 -0.606", "H -1.907 -3.763 -0.448", "H 2.294 -1.428 2.768", "H 3.051 0.101 0.944", "H 3.352 -2.360 0.717", "H 1.003 2.978 0.961", "H -0.568 3.162 2.650", "H 1.434 2.040 3.023", "H 1.017 -1.395 -2.014", "H 0.913 3.431 -2.153", "H -0.415 0.282 -2.053", "H -0.554 1.914 -2.048", "H -2.209 0.136 0.030", "H 0.477 3.128 -0.698", "H -1.844 0.930 -1.678", "H -3.508 -0.009 -0.841"], "the products' complex": ["O 1.888 -0.963 -1.281", "Si 1.237 -0.361 0.119", "Si 3.017 -0.255 1.648", "Ge 0.250 1.792 -0.342", "Si -1.112 0.309 3.509", "O -2.385 -1.240 -0.147", "O -2.155 -0.160 -2.634", "O 0.471 -0.369 -3.544", "O 0.113 -1.374 0.776", "H -0.167 1.207 2.806", "H 3.618 -1.601 1.866", "H 4.082 0.648 1.134", "H 2.562 0.268 2.963", "H -1.258 1.831 -0.014", "H 0.417 2.190 -1.826", "H 0.927 2.898 0.500", "H -2.242 -0.034 2.614", "H -1.641 1.011 4.707", "H -0.411 -0.923 3.942", "H 1.407 -0.786 -2.126", "H -2.330 -0.841 -1.054", "H -2.727 -0.591 -3.287", "H -1.242 -0.252 -2.991", "H 0.758 0.495 -3.884", "H 0.593 -0.984 -4.285", "H -0.825 -1.333 0.438", "H -2.845 -0.579 0.393"], "saddle 3": ["O -1.533 -0.642 -0.632", "Si 0.187 -0.819 -0.527", "Si 1.745 0.881 -0.038", "Ge 1.191 -2.938 -1.092", "Si 0.388 -0.102 -2.957", "O -0.036 -1.202 1.227", "O -1.109 2.403 2.301", "O -2.803 1.305 0.738", "O -0.013 0.436 3.194", "H -2.341 0.583 0.231", "H 2.449 0.835 1.281", "H 1.083 2.219 -0.104", "H 2.802 0.886 -1.092", "H 1.190 -4.007 0.036", "H 2.676 -2.749 -1.501", "H 0.518 -3.613 -2.318", "H 1.638 -0.583 -3.636", "H -0.717 -0.607 -3.851", "H 0.389 1.377 -3.233", "H -0.761 -1.821 1.411", "H -3.173 1.898 0.065", "H -1.793 2.015 1.634", "H -0.481 2.937 1.785", "H -0.545 1.500 2.739", "H -1.872 -0.562 -1.535", "H 0.015 -0.234 2.415", "H 0.906 0.602 3.459"], "intermediate 2": ["O -0.954 1.517 0.099", "Si 0.364 0.666 -0.642", "Si 1.994 1.874 -1.840", "Ge 0.662 -1.730 -0.767", "Si -0.996 0.487 -2.786", "O 1.107 -1.132 2.795", "O -1.255 -1.799 2.547", "O -2.346 0.422 2.102", "O 1.191 0.701 0.957", "H -1.630 1.828 -0.520", "H 2.599 0.993 -2.882", "H 1.399 3.032 -2.574", "H 3.128 2.428 -1.039", "H -0.629 -2.486 -0.343", "H 0.901 -2.155 -2.241", "H 1.810 -2.375 0.060", "H -1.976 -0.653 -2.849", "H -1.854 1.686 -3.098", "H -0.178 0.307 -4.032", "H -2.288 0.999 2.880", "H 1.189 -0.421 2.075", "H 1.717 -1.841 2.536", "H -1.341 -2.326 1.730", "H -1.809 0.870 1.388", "H -1.735 -0.881 2.369", "H -0.204 -1.566 2.663", "H 1.135 1.556 1.413"], "saddle 4": ["O -0.717 0.131 -1.067", "Si -0.843 -0.654 0.416", "Si -1.775 -2.805 0.246", "Ge 1.216 -0.574 1.652", "Si 1.234 -2.466 -1.748", "O -1.947 0.392 1.144", "O -1.761 3.116 0.826", "O -0.138 2.652 -1.081", "O 2.253 2.886 -0.155", "H 0.820 2.756 -0.733", "H -2.431 -3.008 -1.073", "H -2.821 -2.986 1.297", "H -0.749 -3.857 0.452", "H 2.363 0.063 0.833", "H 1.053 0.270 2.941", "H 1.679 -1.982 2.078", "H 0.714 -3.721 -2.438", "H 2.333 -2.118 -2.748", "H 2.114 -3.148 -0.711", "H -2.260 0.155 2.031", "H -0.319 1.652 -1.159", "H -2.611 3.488 0.542", "H -1.936 2.161 1.012", "H -0.782 2.960 -0.335", "H -0.121 -0.460 -1.608", "H 2.516 2.031 0.228", "H 2.914 3.068 -0.843"]}, "run_times": ["search by a learned potential (OrbMol-v2) plus a model of solvation (27 atoms): 1,125 s on 32 vCPUs (AMD EPYC).", "convergence of saddles, with the descents to their ends, by B3LYP-D4 in C-PCM water, in PySCF, 8 runs (27 atoms): 373 to 1,275 s each on 8 vCPUs (AMD EPYC, Intel Xeon).", "relaxation of the lowest candidates by B3LYP-D4 in C-PCM water, in PySCF, 5 runs (27 atoms): 93 to 511 s each on 8 vCPUs (AMD EPYC, Intel Xeon).", "vibrations by B3LYP-D4 in C-PCM water, in PySCF, 10 runs (13 to 27 atoms): 114 to 1,693 s each on 16 vCPUs (AMD EPYC, Intel Xeon).", "search by a learned potential (OrbMol-v2) plus a model of solvation, 3 runs (12 to 15 atoms): 24 to 287 s each on 16 vCPUs (AMD EPYC).", "relaxation of the lowest candidates by B3LYP-D4 in C-PCM water, in PySCF, 5 runs (3 to 15 atoms): 15 to 178 s each on 4 vCPUs (AMD EPYC, Intel Xeon).", "vibrations by B3LYP-D4 in C-PCM water, in PySCF, 3 runs (3 to 12 atoms): 7 to 235 s each on 4 vCPUs (AMD EPYC, Intel Xeon).", "search by a learned potential (OrbMol-v2) plus a model of solvation, 2 runs (3 to 5 atoms): 10 to 16 s each on 4 vCPUs (AMD EPYC).", "def2-TZVPD single points in PySCF, in four functionals in SMD water, and in ωB97M-V also in C-PCM and a vacuum, 13 runs (3 to 27 atoms): 18 to 1,232 s each on 4 vCPUs (AMD EPYC, Intel Xeon)."]}